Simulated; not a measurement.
{"formula": "Ag3Sn", "space_group": "Imm2", "property": "surface energy and work function", "of": {"face": "(1 0 1)", "terminations": ["AgSn, with 2 Ag at 0.91 Å beneath it as cut", "2 Ag, with AgSn at 0.91 Å beneath it as cut"]}, "method": {"name": "r²SCAN on a slab", "program": "dft", "known_error": "In our r²SCAN tests, work functions were 0.2 eV too low on average and up to 0.7 (37 faces of 16 crystals), and five elements' mean surface energies within 21% of measurement; compounds' are untested."}, "notes": ["The surface stress is rough: in our test on one face of a metal, it went from 0.8 to 1.9 N/m with the mesh and the thickness.", "The cut breaks 24.7 Ag–Ag (2.93 to 3.15 Å), 14.1 Ag–Sn (2.97 to 3.04 Å) and 3.5 Sn–Sn (3.15 Å) bonds per nm², for the two new faces together.", "The slab's two sides differ, so its energy and stress are their means, and any pair of numbers is in the order of the terminations.", "The slab is bare and stoichiometric. A learned potential (PET-OMat) chose its cut and starting positions, from which r²SCAN relaxed it, with its middle held. A reconstruction may have been missed, and no other thickness was tried.", "The values leave out spin–orbit coupling.", "The remaining notes are on the crystal's structure and ground state.", "r²SCAN puts grey tin, the reference for Sn, about 0.1 eV per atom too far below white tin, the metal (against the real difference in Mehl et al., arXiv:2010.07168). So a metal's formation energy can be about 0.1 eV too high for each Sn atom, as our fit to measured intermetallics also finds, with a wide scatter. That changes its energy above the hull only where elemental Sn is a competing phase."], "caution": "The crystal's structure or ground state is in some doubt; see the notes after the results.", "values": {"mean_surface_energy_J_per_m2": 0.54, "work_function_eV": [4.43, 4.31], "mean_tensile_surface_stress_averaged_over_directions_N_per_m": 1.4, "outer_atoms_move_out_from_slab_middle_A": [{"Sn": 0.18, "Ag": -0.18}, {"Ag": -0.34}]}, "structure": {"cell": {"a": 3.149, "b": 9.442, "c": 5.113}, "sites": [["Ag", "2a", 0, 0, 0], ["Ag", "4d", 0, 0.2545, 0.3347], ["Sn", "2b", 0, 0.5, 0.9918]], "relaxed_in": "r²SCAN", "starting_structure": "a calculated one from the Alexandria database", "slab": {"atoms": 24, "thickness_A": 16.1, "surface_cell": {"a": 5.59, "b": 5.59, "gamma": 115.1}}}, "ground_state": {"method": "r²SCAN", "program": "dft", "energy_above_hull_meV_per_atom": 61, "magnetic_order": "none"}, "notes_on_the_results": {"notes": ["The remaining notes are on the crystal's structure and ground state.", "Another structure of this formula, one built by analogy in space group Cmcm, lies 43 meV per atom below the crystal.", "Another structure of this formula, a measured one (COD 9011118) in space group Pmmn, lies 41 meV per atom below the crystal."]}, "run_times": {"this_property": ["The learned potential PET-OMat, first guess at the structure, which DFT may not use (4 atoms): 11 s on 4 vCPUs (AMD EPYC).", "The learned potential PET-OMat, screening and relaxations of candidate slabs, 3 runs (at most 112 atoms): from 23 s (1 face) to 99 s (13 faces) on 16 vCPUs (Intel Xeon), summing to 2.4 min.", "r²SCAN relaxation in a fixed cell, 4 runs (cell with vacuum): from 18 s (12 atoms, 96 k-points, 4 steps) to 54 s (24 atoms, 49 k-points, 6 steps) on 16 vCPUs (AMD EPYC), summing to 2.0 min.", "r²SCAN single point, 4 runs (cell with vacuum): from 22 s (12 atoms, 198 k-points) to 54 s (24 atoms, 100 k-points) on 16 vCPUs (AMD EPYC), summing to 2.4 min.", "r²SCAN single point, 3 runs (4 atoms): from 46 s (2,500 k-points) to 94 s (2,700 k-points) on 4 vCPUs (AMD EPYC), summing to 3.6 min.", "Together these used 2.1 vCPU-hours.", "These runs were for 4 cuts of its faces together."]}}